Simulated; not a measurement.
{"formula": "MgS", "space_group": "Fm-3m", "property": "a first look at the phonon spectrum and its stability", "method": {"name": "harmonic phonons in a learned potential, starting from the crystal as relaxed in r²SCAN", "program": "the learned potential PET-OMAD", "settings": {"potential": "PET-OMAD"}, "run_in": "PET-OMAD", "by_quantity": ["standard entropy: PET-OMAD, harmonic, on a structure that the potential relaxed and DFT didn't, at 298 K", "heat capacity: PET-OMAD, harmonic, at constant volume, on a structure that the potential relaxed and DFT didn't, at 298 K", "highest phonon at Γ without LO–TO splitting: PET-OMAD, harmonic, on a structure that the potential relaxed and DFT didn't"], "in_general": "The potential, and not DFT, relaxes the crystal. Force constants come from moving each atom in a supercell. A potential has no electric fields or spins, so the LO–TO splitting is missing. In PET-MAD, 14 of 217 non-magnetic crystals known at room temperature have imaginary modes, and nine in ten of the stable ones' entropies lie within 8% of measured ones (CRC Handbook; Robie and Hemingway, 1995). The potential gives the forces, and no DFT is run. Our own scripts relax the crystal, and find the force constants and frequencies at the calculated wavevectors. phonopy interpolates, and the scripts sum over its modes."}, "notes": ["Dispersion: every mode's frequency in cm⁻¹ along three lines from Γ, in the reciprocal axes of the conventional cell, up to the wave that doubles the primitive cell. A point with * is interpolated."], "values": {"has_no_imaginary_phonon_by_a_learned_potential": true, "lowest_optical_phonon_at_Γ_(negative_if_imaginary)_by_a_learned_potential_in_cm⁻¹": 251, "highest_phonon_at_Γ_without_the_LO_shift_by_a_learned_potential_in_cm⁻¹": 251, "lowest_phonon_among_the_waves_that_double_the_cell_(negative_if_imaginary)_by_a_learned_potential_in_cm⁻¹": 125, "most_imaginary_phonon_(negative_or_0_if_there_is_none)_by_a_learned_potential_in_cm⁻¹": 0, "top_of_the_phonon_spectrum_by_a_learned_potential_in_cm⁻¹": 384, "mean_phonon_frequency_by_a_learned_potential_in_cm⁻¹": 222, "ratio_of_the_lowest_phonon_gap's_upper_edge_to_its_lower_(1_if_there_is_no_gap)_by_a_learned_potential": 1, "zero-point_energy_by_a_learned_potential_in_meV_per_atom": 41.3, "vibrational_entropy_at_298_K_by_a_learned_potential_in_J/(K·mol_of_atoms)": 25.6, "harmonic_heat_capacity_at_298_K_by_a_learned_potential_in_J/(K·mol_of_atoms)": 22.6}, "structure": {"cell": {"a": 5.204}, "sites": [["Mg", "4a", 0, 0, 0], ["S", "4b", 0.5, 0.5, 0.5]], "relaxed_in": "r²SCAN", "starting_structure": "a measured one from the Crystallography Open Database"}, "notes_on_the_results": {"notes": ["Harmonic phonons in the learned potential PET-OMAD, which learned PBEsol, from moving each atom in a supercell at least 17 Å across. The potential itself relaxed the crystal, to 17.35 Å³ per atom, and every value here is for that structure, which DFT didn't relax. The potential has no electric fields, so a polar insulator's LO–TO splitting is missing, and the top of its spectrum may be too low.", "Stability: no mode is imaginary at the wavevectors that were calculated, and the interpolation finds none between them, though it can miss a weak instability to a uniform strain.", "At Γ the optical modes are at 251 (×3) cm⁻¹. The whole spectrum's top is 384 cm⁻¹.", "On the zone's boundary, where a wave doubles the cell, the lowest mode at each point is 125 cm⁻¹ at X and 178 cm⁻¹ at L. The softest has 54% of its kinetic energy on Mg and 46% on S, and moves the atoms mostly across the wavevector. Mg moves furthest.", "The spectrum has no gap wider than 6 cm⁻¹.", "The mean frequency is 222 cm⁻¹. By element it is 226 for Mg and 219 for S. At 298 K the root-mean-square displacement along one axis is 0.094 Å for Mg and 0.084 Å for S.", "The zero-point energy is 41.3 meV per atom, and the vibrational free energy, with it, is 6 meV per atom at 298 K, −103 at 600 K and −306 at 1000 K. At 298 K the entropy is 25.6 and the heat capacity at constant volume 22.6 J/(K·mol of atoms), which is 90% of 3R. These leave out anharmonicity, thermal expansion and any part of the electrons or spins.", "Along (ζ, 0, 0), ζ = 0: 0 (×3), 251 (×3); ζ = 1/4*: 74 (×2), 112, 259 (×2), 324; ζ = 1/2: 108 (×2), 212, 259 (×2), 300; ζ = 3/4*: 122 (×2), 209, 264 (×2), 282; ζ = 1: 125 (×2), 174, 267 (×2), 300.", "Along (ζ, ζ, 0), ζ = 0: as above; ζ = 1/4: 94, 100, 154, 237, 256, 374; ζ = 1/2: 154, 181, 205, 251, 271, 311; ζ = 3/4: 153, 172, 203, 245, 282, 291; ζ = 1: 125 (×2), 174, 267 (×2), 300.", "Along (ζ, ζ, ζ), ζ = 0: as above; ζ = 1/8*: 65 (×2), 100, 250 (×2), 332; ζ = 1/4*: 118 (×2), 182, 242 (×2), 384; ζ = 3/8*: 158 (×2), 223 (×2), 256, 358; ζ = 1/2: 178 (×2), 208 (×2), 280, 357."]}, "run_times": {"this_calculation": ["The learned potential PET-OMAD, relaxation, and finite-displacement phonons in a supercell (256 atoms, 12 displacements): 14 s on 4 vCPUs (AMD EPYC).", "phonopy, phonon spectrum and thermal properties from given force constants (2 atoms): 3 s on 4 vCPUs (AMD EPYC).", "phonopy, phonon dispersion from given force constants (2 atoms): 3 s on 4 vCPUs (AMD EPYC).", "Together these used 80 vCPU-seconds."]}}